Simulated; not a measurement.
{"formula": "GaP3O9", "space_group": "Cc", "property": "band gap under pressure", "method": {"name": "r²SCAN, from cells of slightly less and more volume with the shape and atoms relaxed, at 0 K", "program": "dft", "known_error": "In our tests of r²SCAN on nine mostly stiff crystals without moments, the gap's dE/d ln V was on average 1.0 eV from the measured one and its dE/dP 7 meV per GPa, though a soft crystal's error per GPa can be many times that."}, "notes": ["The remaining notes are on the crystal's structure and ground state.", "A crystal with this formula and space group has been made, but this one began from another, predicted structure, and needn't have the same arrangement of atoms.", "The gap in r²SCAN is typically 20 to 30% too narrow, by our tests."], "caution": "The crystal's structure or ground state is in some doubt; see the notes after the results.", "structure": {"cell": {"a": 13.005, "b": 6.403, "c": 9.331, "beta": 126.53}, "sites": [["Ga", "4a", 0, 0.239, 0], ["P", "4a", 0.1354, 0.1022, 0.8214], ["P", "4a", 0.2432, 0.4513, 0.7362], ["P", "4a", 0.3628, 0.0859, 0.676], ["O", "4a", 0.026, 0.1154, 0.8327], ["O", "4a", 0.1186, 0.0378, 0.1819], ["O", "4a", 0.1524, 0.4046, 0.0892], ["O", "4a", 0.1656, 0.3294, 0.7906], ["O", "4a", 0.2653, 0.0525, 0.0084], ["O", "4a", 0.2783, 0.2832, 0.6465], ["O", "4a", 0.3589, 0.4596, 0.4028], ["O", "4a", 0.3988, 0.0277, 0.3392], ["O", "4a", 0.4684, 0.1514, 0.6659]], "relaxed_in": "r²SCAN", "starting_structure": "a calculated one from the Alexandria database"}, "values": {"gap_slope_with_pressure_meV_per_GPa": 79.4, "gap_slope_with_log_volume_eV": -5.35, "least_direct_gap_slope_with_log_volume_eV": -4.29, "hydrostatic_bulk_modulus_GPa": 67.5}, "ground_state": {"method": "r²SCAN", "program": "dft", "energy_above_hull_meV_per_atom": 8, "band_gap_eV": 6.01, "magnetic_order": "none"}, "notes_on_the_results": {"notes": ["With 2% less and more volume (steps of 0.02 in ln V), and the shape and atoms relaxed, the pressure changes by +1.40 and −1.30 GPa, which is a bulk modulus of 67.5 GPa. Each 1% of volume changes a by 0.33%, b by 0.21% and c by 0.33%, and the angles too.", "The r²SCAN gap changes by +103 meV when squeezed and by −111 meV when stretched, so dE/d ln V is −5.35 eV and dE/dP is 79.4 meV per GPa.", "The least direct gap changes by +83 meV when squeezed and by −89 meV when stretched, so its dE/d ln V is −4.29 eV and its dE/dP is 63.6 meV per GPa.", "The remaining notes are on the crystal's structure and ground state.", "The crystal lies 8 meV per atom above another structure of this formula, one from the Materials Project in space group Cc too but with its atoms arranged differently."]}, "run_times": {"this_property": ["r²SCAN relaxation in a fixed cell, 7 runs (26 atoms, 144 k-points): from 29 s (3 steps) to 57 s (6 steps) on 16 vCPUs, summing to 4.4 min.", "r²SCAN single point with band energies, 3 runs (26 atoms, 36 k-points): from 13 s (bands at 52 k-points) to 15 s (bands at 43 k-points) on 16 vCPUs (AMD EPYC), summing to 42 s.", "Together these used 81 vCPU-minutes."]}}